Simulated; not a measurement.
{"formula": "BaAgSn2S6", "space_group": "C2/c", "property": "plasma frequency and Fermi velocity", "method": {"name": "r²SCAN+rVV10", "program": "The DFT code and BoltzTraP2 26.3.1", "known_error": "In our tests on 28 metals, its plasma frequencies missed the measured ones by 13% in the median and were mostly too high, most of all in the magnets Fe and FeSn, at 1.7 and 2.6 times the measured."}, "notes": ["BoltzTraP2 interpolated the bands from 324 irreducible k-points. The sums over the Fermi surface are at 300 K, without spin–orbit coupling. The plasma frequency is Drude's, unscreened. All electrons are taken to have one mean free path λ, which isn't calculated. Correlations that make electrons heavier are left out."], "values": {"plasma_frequency_eV": 0.97, "rms_fermi_velocity_1e5_m_per_s": 1.71, "resistivity_times_mean_free_path_1e-16_ohm_m2": 95.0, "lowest_plasma_frequency_eV": 0.8, "highest_plasma_frequency_eV": 1.19, "resistivity_times_mean_free_path_along_best_axis_1e-16_ohm_m2": 66.2, "resistivity_times_mean_free_path_along_worst_axis_1e-16_ohm_m2": 136}, "structure": {"cell": {"a": 14.149, "b": 11.69, "c": 6.777, "beta": 112.94}, "sites": [["Ag", "4e", 0, 0.1034, 0.25], ["Ba", "4e", 0, 0.6917, 0.25], ["Sn", "8f", 0.2329, 0.3944, 0.3892], ["S", "8f", 0.1016, 0.0803, 0.6296], ["S", "8f", 0.1285, 0.484, 0.5551], ["S", "8f", 0.161, 0.2137, 0.2271]], "relaxed_in": "r²SCAN+rVV10", "starting_structure": "a calculated one from the Alexandria database"}, "ground_state": {"method": "r²SCAN+rVV10", "program": "dft", "energy_above_hull_meV_per_atom": 105, "magnetic_order": "none"}, "notes_on_the_results": {"notes": ["The plasma frequency is 1.19 eV at 18° from a, 0.87 along b and 0.80 at 18° from the normal to the ab plane, with a root mean square of 0.97. On their own k-mesh, these sums have 0.32 states per eV and atom at the Fermi level.", "The resistivity times λ is 66.2 × 10⁻¹⁶ Ω m² at 18° from a, 109 along b and 136 at 18° from the normal to the ab plane, with a harmonic mean of 95.0."]}, "run_times": {"this_property": ["r²SCAN+rVV10 single point with band energies, 5 runs (20 atoms, 96 k-points): from 19 s (bands at 44 k-points) to 53 s (bands at 320 k-points) on 16 vCPUs (AMD EPYC), summing to 3.3 min.", "BoltzTraP2, band interpolation and Boltzmann transport, 3 runs (20 atoms, 3 bands): from 2 s (44 irreducible k-points) to 2 s (324 irreducible k-points) on 4 vCPUs (AMD EPYC), summing to 6 s.", "Together these used 53 vCPU-minutes."]}}